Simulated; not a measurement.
{"formula": "HfFeB4", "space_group": "Cmmm", "property": "plasma frequency and Fermi velocity", "method": {"name": "r²SCAN", "program": "The DFT code and BoltzTraP2 26.3.1", "known_error": "In our tests on 28 metals, its plasma frequencies missed the measured ones by 13% in the median and were mostly too high, most of all in the magnets Fe and FeSn, at 1.7 and 2.6 times the measured."}, "notes": ["BoltzTraP2 interpolated the bands from 2028 irreducible k-points. The sums over the Fermi surface are at 300 K, without spin–orbit coupling, averaged over magnetic domains. The plasma frequency is Drude's, unscreened. All electrons are taken to have one mean free path λ, which isn't calculated. Correlations that make electrons heavier are left out.", "These are the figures of the magnetic order that is given, and can change much with that order.", "The remaining notes are on the crystal's structure and ground state.", "r²SCAN puts the magnetic metals Cr, Fe and Co too low in energy beside many of their compounds, so one that has been made can seem unstable, most of all where that element is among its competing phases.", "r²SCAN can give a metal moments that are too large, or that the real one lacks, and can choose the wrong order."], "values": {"plasma_frequency_eV": 2.24, "rms_fermi_velocity_1e5_m_per_s": 2.74, "resistivity_times_mean_free_path_1e-16_ohm_m2": 28.7, "lowest_plasma_frequency_eV": 2.07, "highest_plasma_frequency_eV": 2.44, "resistivity_times_mean_free_path_along_best_axis_1e-16_ohm_m2": 23.7, "resistivity_times_mean_free_path_along_worst_axis_1e-16_ohm_m2": 32.5}, "structure": {"cell": {"a": 7.072, "b": 9.02, "c": 3.241}, "sites": [["Hf", "4i", 0, 0.1984, 0], ["Fe", "4g", 0.3203, 0, 0], ["B", "4h", 0.1217, 0, 0.5], ["B", "4j", 0, 0.4068, 0.5], ["B", "8q", 0.2239, 0.3419, 0.5]], "relaxed_in": "r²SCAN", "starting_structure": "a calculated one, made by putting other elements into a structure from the Materials Project or the Crystallography Open Database and relaxing it with the learned potential PET-OMat"}, "ground_state": {"method": "r²SCAN", "program": "dft", "energy_above_hull_meV_per_atom": 15, "magnetic_order": "antiferromagnetic"}, "notes_on_the_results": {"notes": ["The plasma frequency is 2.44 eV along a, 2.19 along b and 2.07 along c, with a root mean square of 2.24. On their own k-mesh, these sums have 0.22 states per eV and atom at the Fermi level.", "The resistivity times λ is 23.7 × 10⁻¹⁶ Ω m² along a, 31.6 along b and 32.5 along c, with a harmonic mean of 28.7."]}, "run_times": {"this_property": ["r²SCAN single point with band energies, 11 runs (24 atoms, 432 k-points, spin-polarised): from 42 s (bands at 112 k-points) to 1.9 min (bands at 507 k-points) on 16 vCPUs (AMD EPYC), summing to 14 min.", "BoltzTraP2, band interpolation and Boltzmann transport, 4 runs (24 atoms, 14 bands): from 7 s (112 irreducible k-points) to 32 s (2,028 irreducible k-points) on 4 vCPUs (AMD EPYC), summing to 56 s.", "Together these used 3.8 vCPU-hours."]}}